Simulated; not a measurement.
{"formula": "In3AlF6", "space_group": "Immm", "property": "electric field gradients and quadrupole couplings", "method": {"name": "r²SCAN", "program": "dft", "known_error": "In our tests on 74 crystals, 83 quadrupole couplings of various elements lay typically 10% from the measured ones, and within 25% four times in five, though small ones can be far off."}, "notes": ["The gradients are for atoms at rest. Vzz is the tensor's principal value of largest size. A coupling is the size of eQVzz/h, for the isotope's tabulated quadrupole moment Q (Stone, IAEA, INDC(NDS)-0833, 2021). A site's number counts its element's sites in the structure's order.", "Spin–orbit coupling is left out, which can move the gradients at and beside In. In our tests it moved some heavy elements' by next to nothing, and Bi's in Bi₂Se₃ by over half.", "The remaining notes are on the crystal's structure and ground state.", "The gap of a halide in r²SCAN is typically 25 to 35% too narrow, by our tests."], "structure": {"cell": {"a": 5.547, "b": 7.156, "c": 8.97}, "sites": [["In", "2a", 0, 0, 0], ["In", "4j", 0.5, 0, 0.2901], ["Al", "2c", 0.5, 0.5, 0], ["F", "4i", 0, 0, 0.2998], ["F", "8n", 0.2572, 0.3279, 0]], "relaxed_in": "r²SCAN", "starting_structure": "a calculated one, made by putting other elements into a structure from the Materials Project or the Crystallography Open Database and relaxing it with the learned potential PET-OMat"}, "values": {"sites": {"In1": {"Vzz_1e21_V_per_m2": 1.29, "asymmetry": 0.04, "isotope": "115In", "quadrupole_coupling_size_MHz": 24.1, "highest_NQR_line_MHz": 4.02}, "In2": {"Vzz_1e21_V_per_m2": 5.36, "asymmetry": 0.61, "isotope": "115In", "quadrupole_coupling_size_MHz": 100, "highest_NQR_line_MHz": 16.2}, "Al": {"Vzz_1e21_V_per_m2": 0.74, "asymmetry": 0.64, "Vzz_axis": "along b", "isotope": "27Al", "quadrupole_coupling_size_MHz": 2.61, "highest_NQR_line_MHz": 0.732}, "F1": {"Vzz_1e21_V_per_m2": 5.83, "asymmetry": 0.41}, "F2": {"Vzz_1e21_V_per_m2": 4.87, "asymmetry": 0.08}}}, "ground_state": {"method": "r²SCAN", "program": "dft", "energy_above_hull_meV_per_atom": 86, "magnetic_order": "none"}, "notes_on_the_results": {"notes": ["By Löwdin's projections, Al's p orbital along the axis of Vzz holds 0.36 electrons, and the two across it 0.40 each on average. These counts move charge from anions to cations, so they compare only between sites with like neighbours, and to about 0.03 electron. In our tests an imbalance of under 0.2 electron followed the gradient poorly."]}, "run_times": {"this_property": ["r²SCAN single point with electric field gradients (10 atoms, 256 k-points): 11 s on 4 vCPUs (Intel Xeon).", "r²SCAN single point (10 atoms, 256 k-points): 28 s on 4 vCPUs (Intel Xeon).", "Together these used 2.6 vCPU-minutes."]}}